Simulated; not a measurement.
{"formula": "Li3CuI4", "space_group": "I-42m", "property": "Bader charges", "method": {"name": "r²SCAN+rVV10, with Bader's analysis of the density", "program": "our DFT code", "known_error": "In our tests on over 100 crystals, our DFT code's and VASP's mean charges of an element differed by 0.01 e in the median, and by about 0.3 e at most, in perchlorates, where our DFT code's match a calculation with all the electrons."}, "notes": ["A Bader charge is not an oxidation state: in a salt it's usually smaller, and in an alloy it also counts how the atoms share the space.", "Our own script averages the atoms' charges, and gives any maximum of the density on a bond between two like atoms of a non-metal or metalloid to those atoms.", "The values leave out spin–orbit coupling.", "The remaining notes are on the crystal's structure and ground state.", "r²SCAN binds monovalent Cu in halides too weakly against divalent Cu and the metal, by 0.3 to 0.5 eV for each Cu atom in our tests against measurement. So it makes the real CuCl, CuBr and CuI unstable, and halides with less Cu too stable.", "r²SCAN+rVV10 puts Cu's and Ag's filled d levels too high, so such a compound's gap is typically 1 to 2 eV too narrow, and can close.", "With spin–orbit coupling a gap in r²SCAN+rVV10 is usually too narrow, so it needn't be nearer the real one than the gap without."], "values": {"mean_charges_e": {"Li": 0.89, "Cu": 0.39, "I": -0.76}, "mean_basin_volumes_Å3": {"Li": 4.1, "Cu": 17.1, "I": 53.6}}, "structure": {"cell": {"a": 6.257, "c": 12.467}, "sites": [["Li", "2a", 0, 0, 0], ["Li", "4d", 0, 0.5, 0.25], ["Cu", "2b", 0, 0, 0.5], ["I", "8i", 0.2411, 0.2411, 0.3786]], "relaxed_in": "r²SCAN+rVV10", "starting_structure": "a calculated one from the Alexandria database"}, "ground_state": {"method": "r²SCAN+rVV10", "program": "our DFT code", "energy_above_hull_meV_per_atom": 20, "magnetic_order": "none"}, "run_times": {"this_property": ["Our DFT code, r²SCAN+rVV10 single point with Bader charges (8 atoms, 147 k-points): 27 s on 4 vCPUs (AMD EPYC)."]}}